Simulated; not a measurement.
{"formula": "Ir3AuBi8", "space_group": "R-3", "property": "Mössbauer parameters", "of": {"nucleus": "193Ir"}, "method": {"name": "r²SCAN+rVV10", "program": "dft", "known_error": "These runs use's own PAW data, which differ from the ground state's."}, "notes": ["Spin–orbit coupling is left out, which can move the gradients at and beside Ir, Au and Bi. In our tests it moved some heavy elements' by next to nothing, and Bi's in Bi₂Se₃ by over half.", "Where the asymmetry is near 1, the signs and Vzz's axis say little."], "structure": {"cell": {"a": 9.615, "c": 11.393}, "sites": [["Ir", "9d", 0.5, 0, 0.5], ["Au", "3b", 0, 0, 0.5], ["Bi", "6c", 0, 0, 0.1318], ["Bi", "18f", 0.005, 0.2665, 0.6266]], "relaxed_in": "r²SCAN+rVV10", "starting_structure": "a calculated one, made by putting other elements into a structure from the Materials Project or the Crystallography Open Database and relaxing it with the learned potential PET-OMat"}, "values": {"sites": {"Ir": {"isomer_shift_mm_per_s": -0.53, "quadrupole_splitting_mm_per_s": 1.06, "Vzz_1e21_V_per_m2": 5.95, "asymmetry": 0.99}}}, "ground_state": {"method": "r²SCAN+rVV10", "program": "dft", "energy_above_hull_meV_per_atom": 58, "magnetic_order": "none"}, "notes_on_the_results": {"notes": ["The parameters are for atoms at rest. Velocities are for the γ ray of 73 keV. The splitting has the sign of eQVzz, for the ground level's tabulated quadrupole moment Q of +751 mb (Stone, IAEA, INDC(NDS)-0833, 2021).", "At Ir the asymmetry is so near 1 that the quadrupole splitting and Vzz have no sign.", "By Löwdin's projections in the DFT code, Ir's d orbitals hold 8.23 electrons, and dxy + dx²−y² − (dxz + dyz)/2 − dz² is −0.14, with z along the axis of Vzz. These counts move charge from anions to cations, so they compare only between sites with like neighbours, and to about 0.03 electron. A positive imbalance makes Vzz more positive, but uneven p orbitals, which aren't counted, often outweigh it.", "The isomer shift is against Ir metal, from the density at the nucleus by a straight line that is fitted to the measured shifts of 7 sites. So few sites make the known error itself unsure, and five of them are complex ions, which we calculated in salts of our own choice."]}, "run_times": {"this_property": ["r²SCAN+rVV10 single point with electric field gradients (12 atoms, 648 k-points): 89 s on 4 vCPUs (Intel Xeon).", "r²SCAN+rVV10 single point with electric field gradients on a coarser k-mesh as a check (12 atoms, 275 k-points): 50 s on 4 vCPUs (Intel Xeon).", "r²SCAN+rVV10 single point (12 atoms, 275 k-points): 16 s on 16 vCPUs (AMD EPYC).", "Together these used 14 vCPU-minutes."]}}